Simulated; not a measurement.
{"formula": "LiNbO2", "space_group": "P6_3/mmc", "property": "point defect", "of": {"defect": "Li vacancy"}, "method": {"name": "r²SCAN supercell at one k-point, searched from several starting structures in PBEsol, corrected for its size, and set against HSE06's band edges", "program": "VASP 6.6.1, with our DFT code for the band edges and the permittivity, and pydefect 0.10.1 for the correction", "known_error": "This sort of defect wasn't checked systematically, but donors' levels deeper than 0.1 eV were 0.4 eV from measured ones on average, and anion vacancies' 0.6 eV; formation energies were 0.5 eV off for Schottky and Frenkel pairs, nearly all in halides, and a like calculation of neutral oxygen vacancies was 0.8 eV off."}, "notes": ["Charges from +3 to −1 were calculated, in a supercell of 96 atoms whose images lie 10.1 Å apart. There, at one mean-value k-point, away from Γ, VASP relaxed eleven defect structures with PBEsol, and then, with r²SCAN, the best at each charge that the defect held. A relaxation stops, often at its first step in the second functional, once it is predicted to gain under 4 meV more in the first or 8 meV in the second, and that gain is counted. One that runs out of steps may have up to 50 meV left. The size correction (after Kumagai and Oba) uses a static permittivity of 8.8 to 17.8 by axis.", "In such a compound of Nb, HSE06's gap may be too wide as well as too narrow, and the levels' depths err with it. The edges' error also passes into the formation energies of charged states, and of those with a shallow or localised carrier.", "The remaining notes are on the crystal's structure and ground state.", "The gap in r²SCAN is typically 20 to 30% too narrow, by our tests."], "structure": {"cell": {"a": 2.903, "c": 10.436}, "sites": [["Li", "2a", 0, 0, 0], ["Nb", "2c", "1/3", "2/3", 0.25], ["O", "4f", "1/3", "2/3", 0.6232]], "relaxed_in": "r²SCAN", "starting_structure": "a measured one from the Crystallography Open Database"}, "values": {"host_band_gap_eV": 2.4, "stable_charges": [0, -1], "transition_levels": [{"charges": "0/-1", "above_valence_band_eV": 0.04, "below_conduction_band_eV": 2.36, "kind": "shallow acceptor"}], "formation_energy_with_fermi_level_at_valence_band_top_eV": {"0": 0.58, "-1": 0.63}, "formation_energy_with_fermi_level_in_mid_gap_eV": -0.57, "growth_for_these_energies": {"favours_the_defect": "most", "chemical_potentials_from_elements_at_0_K_eV": {"Li": -2.05}, "in_equilibrium_with": ["solid NbO₂ from the Materials Project"]}, "opposite_growth": {"chemical_potentials_from_elements_at_0_K_eV": {"Li": -0.49}, "in_equilibrium_with": ["elemental Nb", "solid Li₂O from the Materials Project"], "adds_to_formation_energy_eV": 1.56}}, "ground_state": {"method": "r²SCAN", "program": "our DFT code", "energy_above_hull_meV_per_atom": 0, "magnetic_order": "none"}, "notes_on_the_results": {"notes": ["Aligned by the mean electrostatic potential, HSE06's valence-band top lies 0.32 eV below r²SCAN's, and its conduction-band bottom 0.29 eV above r²SCAN's, whose gap is 1.79 eV with the supercell's settings. Unless it is said below, a deep level stays put while those edges move, so its depth changes by that edge's shift.", "The level (0/−1) is shallow: no deeper state of its hole was found by a search that began in PBEsol, and a hydrogen-like model with a calculated band mass of 0.65 free-electron masses binds it by roughly 0.045 eV.", "At a charge of −1, its 6 nearest O (at first 2.11 Å away) move about 0.05 Å outwards.", "O₂ is taken as no richer than at 1000 K and 1 bar, and all else is at 0 K. With the Fermi level less than 1.78 eV below the conduction-band bottom its energy is below zero, so it would form until it had pushed the Fermi level back."]}, "run_times": {"this_property": ["Our DFT code, r²SCAN single point (8 atoms, 192 k-points): 3 s on 4 vCPUs (Intel Xeon).", "Our DFT code, HSE06 single point with band energies (8 atoms, 192 k-points, bands at 2 k-points): 14 s on 16 vCPUs (AMD EPYC).", "Our DFT code, r²SCAN single point with band energies (8 atoms, 300 k-points, bands at 4 k-points): 3 s on 4 vCPUs (Intel Xeon).", "Our DFT code, r²SCAN DFPT Γ-point phonons, permittivity and Born charges with their ground state (8 atoms, 243 k-points, 400-point k-mesh for the field's response in a reduced basis): 27 s on 16 vCPUs (AMD EPYC).", "pydefect, finite-size charge corrections, 19 runs: 2 to 4 s each on 4 vCPUs (Intel Xeon), summing to 42 s.", "Its runs, timed or not, include those on the perfect crystal, and any on an element, but not those behind its hull of competing phases."]}}